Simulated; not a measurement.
{"formula": "LaNbSi", "space_group": "I4/mmm", "property": "altermagnetism and spin splitting", "method": {"name": "r²SCAN", "program": "dft", "known_error": "Its classing of a given order agreed with a second analysis for all 137 antiferromagnets in our tests, so it is as sure as the calculated order and structure."}, "notes": ["In the calculated order, spins are opposed in half of the La–La pairs at 3.84 Å and in half at 4.05 Å. The real crystal's pattern can be another."], "caution": "The crystal's structure or ground state is in some doubt; see the notes after the results.", "values": {"is_altermagnet": false, "largest_spin_moment_within_a_sphere_μB": 0.08}, "structure": {"cell": {"a": 4.054, "c": 16.979}, "sites": [["La", "4e", 0, 0, 0.1745], ["Nb", "4c", 0, 0.5, 0], ["Si", "4e", 0, 0, 0.3912]], "relaxed_in": "r²SCAN", "starting_structure": "a calculated one from the Alexandria database"}, "ground_state": {"method": "r²SCAN", "program": "dft", "energy_above_hull_meV_per_atom": 67, "magnetic_order": "antiferromagnetic"}, "notes_on_the_results": {"notes": ["It isn't an altermagnet, since a translation takes one spin's atoms to the other's, which makes the two spins' bands the same at every k-point. None of the orders that were searched is one.", "The remaining notes are on the crystal's structure and ground state.", "Another structure of this formula, one from Alexandria in space group P4/nmm, lies 42 meV per atom below the crystal.", "Only some starts reach its moments, and DFT often gives such a metal moments that the real one lacks, so this one's may not be real.", "In its magnetic order, a distortion strains the crystal by up to 0.5%, which is averaged out in the structure that is given."]}}